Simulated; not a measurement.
{"formula": "Mg3Pd2Ga7", "space_group": "R-3m", "property": "electric field gradients and quadrupole couplings", "method": {"name": "r²SCAN", "program": "our DFT code", "known_error": "In our tests on 74 crystals, 83 quadrupole couplings of various elements lay typically 10% from the measured ones, and within 25% four times in five, though small ones can be far off."}, "notes": ["The gradients are for atoms at rest. Vzz is the tensor's principal value of largest size. A coupling is the size of eQVzz/h, for the isotope's tabulated quadrupole moment Q (Stone, IAEA, INDC(NDS)-0833, 2021). A site's number counts its element's sites in the structure's order.", "The gradient at Pd is what is left of large parts that cancel. In our repeats of gradients over 0.3 × 10²¹ V/m² that passed our other checks, our DFT code's and VASP's sizes differed by over a quarter at 3 of 36 sites of Pd and 12 of 55 of Pt."], "caution": "Some of these results are doubtful; see the notes after them.", "structure": {"cell": {"a": 5.337, "c": 25.356}, "sites": [["Mg", "3a", 0, 0, 0], ["Mg", "6c", 0, 0, 0.1444], ["Pd", "6c", 0, 0, 0.336], ["Ga", "3b", 0, 0, 0.5], ["Ga", "18h", 0.1626, 0.8374, 0.2505]], "relaxed_in": "r²SCAN", "starting_structure": "a calculated one from the Alexandria database"}, "values": {"sites": {"Mg1": {"Vzz_1e21_V_per_m2": 1.51, "asymmetry": 0.0, "isotope": "25Mg", "quadrupole_coupling_size_MHz": 7.25, "highest_NQR_line_MHz": 2.17}, "Mg2": {"Vzz_1e21_V_per_m2": null}, "Pd": {"Vzz_1e21_V_per_m2": 1.33, "asymmetry": 0.0, "isotope": "105Pd", "quadrupole_coupling_size_MHz": 21.3, "highest_NQR_line_MHz": 6.38}, "Ga1": {"Vzz_1e21_V_per_m2": -1.67, "asymmetry": 0.0, "Vzz_axis": "along c", "isotope": "69Ga", "quadrupole_coupling_size_MHz": 6.89, "highest_NQR_line_MHz": 3.44}, "Ga2": {"Vzz_1e21_V_per_m2": -4.4, "asymmetry": 0.5, "Vzz_axis": "at 28° to its shortest bond (to Pd)", "isotope": "69Ga", "quadrupole_coupling_size_MHz": 18.2, "highest_NQR_line_MHz": 9.47}}}, "ground_state": {"method": "r²SCAN", "program": "our DFT code", "energy_above_hull_meV_per_atom": 108, "magnetic_order": "none"}, "notes_on_the_results": {"notes": ["In 10²¹ V/m², Vzz comes out as −0.01 (asymmetry 0.00) at Mg2. That isn't given as a value, since it changes much with the k-points.", "At Ga2, a coarser mesh of k-points changes the gradient by 5%.", "By Löwdin's projections, Ga1's p orbital along the axis of Vzz holds 0.70 electrons, and the two across it 0.87 each on average; Ga2's p orbital along the axis of Vzz holds 0.96 electrons, and the two across it 0.77 each on average. These counts move charge from anions to cations, so they compare only between sites with like neighbours, and to about 0.03 electron. In our tests an imbalance of under 0.2 electron followed the gradient poorly.", "At Mg1 and Pd, a coarser mesh of k-points may change the gradient by up to a quarter, or by 0.04 × 10²¹ V/m² where it is small.", "The remaining notes are on the crystal's structure and ground state.", "Another structure of this formula, one built by analogy with a form of Mg₃Co₂Ga₇, in space group C2/c, lies 108 meV per atom below the crystal."]}, "run_times": {"this_property": ["Our DFT code, r²SCAN single point with electric field gradients (12 atoms, 864 k-points): 20 s on 16 vCPUs (Intel Xeon).", "Our DFT code, r²SCAN single point with electric field gradients (12 atoms, 500 k-points): 32 s on 4 vCPUs (Intel Xeon).", "Our DFT code, r²SCAN single point (12 atoms, 500 k-points): 38 s on 4 vCPUs (Intel Xeon).", "Together these used 10 vCPU-minutes."]}}